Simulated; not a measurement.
{"formula": "Ca13Pd2", "space_group": "P-1", "property": "electric field gradients and quadrupole couplings", "method": {"name": "r²SCAN", "program": "our DFT code", "known_error": "In our tests on 74 crystals, 83 quadrupole couplings of various elements lay typically 10% from the measured ones, and within 25% four times in five, though small ones can be far off."}, "notes": ["The gradients are for atoms at rest. Vzz is the tensor's principal value of largest size. A coupling is the size of eQVzz/h, for the isotope's tabulated quadrupole moment Q (Stone, IAEA, INDC(NDS)-0833, 2021). A site's number counts its element's sites in the structure's order.", "The gradient at Pd is what is left of large parts that cancel. In our repeats of gradients over 0.3 × 10²¹ V/m² that passed our other checks, our DFT code's and VASP's sizes differed by over a quarter at 3 of 36 sites of Pd and 12 of 55 of Pt."], "caution": "Some of these results are doubtful; see the notes after them.", "values": {"sites": {"Ca1": {"Vzz_1e21_V_per_m2": -3.57, "asymmetry": 0.03, "Vzz_axis": "towards a neighbouring Pd", "isotope": "43Ca", "quadrupole_coupling_size_MHz": 3.52, "highest_NQR_line_MHz": 0.754}, "Ca2": {"Vzz_1e21_V_per_m2": -1.83, "asymmetry": 0.21, "Vzz_axis": "towards a neighbouring Pd", "isotope": "43Ca", "quadrupole_coupling_size_MHz": 1.81, "highest_NQR_line_MHz": 0.386}, "Ca3": {"Vzz_1e21_V_per_m2": -1.82, "asymmetry": 0.32, "Vzz_axis": "towards a neighbouring Pd", "isotope": "43Ca", "quadrupole_coupling_size_MHz": 1.8, "highest_NQR_line_MHz": 0.381}, "Ca4": {"Vzz_1e21_V_per_m2": -0.33, "asymmetry": 0.83, "Vzz_axis": "towards a neighbouring Ca", "isotope": "43Ca", "quadrupole_coupling_size_MHz": 0.321, "highest_NQR_line_MHz": 0.064}, "Ca5": {"Vzz_1e21_V_per_m2": -1.85, "asymmetry": 0.06, "Vzz_axis": "towards a neighbouring Pd", "isotope": "43Ca", "quadrupole_coupling_size_MHz": 1.82, "highest_NQR_line_MHz": 0.391}, "Ca6": {"Vzz_1e21_V_per_m2": -1.86, "asymmetry": 0.2, "Vzz_axis": "towards a neighbouring Pd", "isotope": "43Ca", "quadrupole_coupling_size_MHz": 1.83, "highest_NQR_line_MHz": 0.391}, "Ca7": {"Vzz_1e21_V_per_m2": -1.87, "asymmetry": 0.05, "Vzz_axis": "towards a neighbouring Pd", "isotope": "43Ca", "quadrupole_coupling_size_MHz": 1.84, "highest_NQR_line_MHz": 0.394}, "Pd": {"Vzz_1e21_V_per_m2": 0.49, "asymmetry": 0.6, "isotope": "105Pd", "quadrupole_coupling_size_MHz": 7.85, "highest_NQR_line_MHz": 2.22}}}, "structure": {"cell": {"a": 6.906, "b": 8.911, "c": 10.541, "alpha": 65.2, "beta": 83.86, "gamma": 82.52}, "sites": [["Ca", "1a", 0, 0, 0], ["Ca", "2i", 0.0768, 0.8446, 0.6918], ["Ca", "2i", 0.155, 0.6908, 0.3849], ["Ca", "2i", 0.2308, 0.5399, 0.0755], ["Ca", "2i", 0.3071, 0.3849, 0.7698], ["Ca", "2i", 0.3854, 0.2312, 0.4596], ["Ca", "2i", 0.4593, 0.0777, 0.1536], ["Pd", "2i", 0.1936, 0.1152, 0.7287]], "relaxed_in": "r²SCAN", "starting_structure": "a calculated one from the Alexandria database"}, "ground_state": {"method": "r²SCAN", "program": "our DFT code", "energy_above_hull_meV_per_atom": 15, "magnetic_order": "none"}, "notes_on_the_results": {"notes": ["At Ca4, a coarser mesh of k-points changes the gradient by 8%.", "At Pd, a coarser mesh of k-points may change the gradient by up to a quarter, or by 0.04 × 10²¹ V/m² where it is small.", "Where the asymmetry is near 1, Vzz's sign and axis say little."]}, "run_times": {"this_property": ["Our DFT code, r²SCAN single point with electric field gradients, 2 runs (15 atoms): 13 s (175 k-points) and 49 s (336 k-points) on 16 vCPUs (AMD EPYC)."]}}